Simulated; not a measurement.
{"defect": "Zn in place of Al", "place": "1.3 Å into the amorphous Al₂O₃ from interface 2, amorphous InGaZnO₄ over amorphous Al₂O₃", "stack": "amorphous Al₂O₃ on amorphous InGaZnO₄", "series": ["Zn on the Al site of amorphous Al₂O₃ in a stack of amorphous Al₂O₃ on amorphous InGaZnO₄, by its depth at interface 2, amorphous InGaZnO₄ over amorphous Al₂O₃"], "model": "The clean cell has 270 atoms and is 11.0 × 11.0 Å in the plane. It repeats 14 Å of amorphous InGaZnO₄ and 11 Å of amorphous Al₂O₃, with no vacuum. The periodic stack has 14 Å of amorphous InGaZnO₄ and 11 Å of amorphous Al₂O₃, with two abrupt interfaces and no hydrogen. Both glasses were melted and quenched together, with walls to keep their cations from mixing, on the learned potential NEP89, and then annealed on the learned potential PET-MAD, while a restraint kept the layers from polarising along the normal. This one was chosen from 8 that r²SCAN relaxed, by their energies, gaps, built-in fields and odd coordinations. r²SCAN aged it by keeping whichever of 630 local disturbances lowered it, and relaxed its atoms and its period at a fixed area. The disorder of so small a cell leaves a built-in field of about 0.4 V/nm in the amorphous InGaZnO₄, in r²SCAN. It is one model of many possible local structures.", "method": "Plane-wave PAW DFT in our DFT code, with waves that fade out about a cutoff of 510 eV and end at 561, the one k-point (¼, ¼, ¼) and 0.01 eV of Gaussian smearing. The meta-GGA r²SCAN and the screened hybrid HSE06 each relaxed all the atoms, at a fixed lattice. The learned potential PET-MAD, which knows no charge, relaxed 52 starts near this site and proposed 15 forms. Rough neutral single points, and then the relaxed states' orbitals, suggested which charges could be stable with the Fermi level between about -0.1 and 4.2 eV on HSE06's scale below. No charge past ±4 was tried, nor past ±2 in a cell that differs from the clean one only by an O atom or an added H. r²SCAN relaxed the likeliest forms, and some that were built by rule, with the charge +1, 0 or −1. In each charge that it held, it also relaxed any new form among the lowest two that another learned potential found from those forms and 32 or more distortions. That search had two rounds, whose starts and forms are counted together, repeats included. The second had more and other distortions, and handed up to twice as many forms to r²SCAN. HSE06 relaxed the lowest of them and further starts, with the charge +1, 0 or −1. Each charge's lowest state was then solved again, in every functional, with a free spin and a search for lower electronic states. A charge counts only if it stays at the defect. Its periodic images are removed by this study's own solution of Komsa and Pasquarello's model, with a Gaussian charge and a fitted dipole between layers of calculated permittivity, lined up at the far atoms. As a check, HSE06 relaxed each state again in a cell of twice the area, without that search. A layer's band edges are calculated apart, in the same functional on a k-mesh, and lined up by the potential at its inner atoms. They are the bulk material's, and lack a thin layer's confinement, though a monolayer's are those of the lone sheet. A crystal's have r²SCAN's shift from spin–orbit coupling, which nothing else has, and a glass's lie in the tails of its bands. No energy has vibrations or temperature.", "known_errors": "Against 10 measured levels of dangling bonds at Si and SiC under SiO₂, HSE06 was 0.58 eV off on average (28% of the gap). That failed our check, as it did no better between like cases than predicting no change. On Si its +1/0 levels were on average 0.31 eV too low (28%), and its 0/−1 levels 0.13 eV too high (12%). On SiC those of a C adatom over a second-layer C, which may not be the measured centre, were 2.01 eV too high (62%). Against 46 measured levels of main-group defects in bulk crystals, placed in the middle of such stacks' channels, HSE06 gave a value for 43, and was 0.13 eV off on average (7% of the gap). That missed our marks, but beat predicting no change between like cases. Against 24 measured levels of transition metals placed likewise, HSE06 was 0.18 eV off on average (13% of the gap). That passed our check. Against 9 measured levels in insulators, which are less surely assigned, HSE06 gave a value for 7, and was 0.54 eV off on average (8% of the insulator's calculated gap), mostly too low. That missed our marks, but beat predicting no change between like cases. Against 36 measured valence offsets at insulators, HSE06 was 0.73 eV off on average (36% of their size), mostly too low. That missed our marks, but beat predicting no change between like cases. HSE06's isotropic hyperfine couplings were a median of 22% from 9 measured ones. That missed our marks, but beat predicting no change between like cases. This stack's HSE06 barrier for holes from amorphous InGaZnO₄ into amorphous Al₂O₃, as a mean over its interfaces, is 1.21 eV (127%) under one laboratory's measurement, and has the opposite sign, so which side's band edge is the higher is probably wrong here. A 4×4 k-mesh moved r²SCAN's formation energies of seven defects by up to 0.03 eV (about 1%) in a stack on Si that is 12 Å wide, and a Si vacancy's by 0.18 eV (about 5%) in one of 11 Å. The search for forms had one round unless the method says two, and it can miss a lower one, above all in a glass. After one round, a harder search put some charge over 0.1 eV lower in r²SCAN in 18 of 70 random defects, by 0.55 eV on average (19% of those formation energies) and up to 1.3. After two, a third round did so in 8 of 50 others, by 0.47 eV on average (23% of those formation energies) and up to 1.0. A state with fewer than two unpaired electrons had our DFT code's light search for lower electronic states, and its standard one lowered none of 180 such states. In 139 defects, VASP's r²SCAN levels on the same structures differed by 0.02 eV on average (0.8% of the first layer's HSE06 gap).", "notes": ["The defect may have further levels in its own layer's wider gap, since a charge whose orbital lies in the bands of amorphous InGaZnO₄ can't be kept on it here.", "A level within about 1 eV of an edge of amorphous Al₂O₃ may be that of a carrier which the glass traps by itself, beside the defect.", "In HSE06 the valence band of amorphous Al₂O₃ reaches into the gap of amorphous InGaZnO₄, to 0.18 eV, so a level or a Fermi level under that lies in that band."], "conventions": "Edges, levels and orbitals count from each functional's own valence edge of amorphous InGaZnO₄, where that layer comes nearest to the defect. A formation energy has the Fermi level there, and exchanges atoms with hcp Zn and fcc Al. A solid element has its r²SCAN structure, a dense k-mesh, and no spin unless it's Cr, Mn, Fe, Co or Ni. A hybrid's energy for a metal is a doubtful zero, as the program often warned there of an unstable state, and its search lowered Co and Ni by 0.1 to 0.3 eV an atom. Atoms keep their numbers in the clean stack. The near atoms' places count from the defect's centre, with z across the layers. Each is at its periodic image nearest that, so a bond may cross the cell's edge. An IAO charge is an atom's charge in our DFT code's intrinsic atomic orbitals. A distortion includes any shift of whole layers against each other, which so small a cell can exaggerate.", "the_site_in_the_clean_stack_in_HSE06": {"atoms": [{"atom": "Al170", "bonds_angstrom": ["O 1.725", "O 1.746", "O 1.757", "O 1.832"], "bond_angles_degrees": [95.8, 97.7, 97.9, 112.1, 122.3, 133.0], "iao_charge": 1.29}]}, "band_edges_eV": {"HSE06": {"amorphous InGaZnO₄": {"valence": 0.0, "conduction": 2.62}, "amorphous Al₂O₃": {"valence": 0.18, "conduction": 5.62}}, "HISS": {"amorphous InGaZnO₄": {"valence": 0.0, "conduction": 3.55}, "amorphous Al₂O₃": {"valence": 0.11, "conduction": 6.62}}, "TASK": {"amorphous InGaZnO₄": {"valence": 0.0, "conduction": 2.47}, "amorphous Al₂O₃": {"valence": 0.08, "conduction": 6.19}}, "r²SCAN": {"amorphous InGaZnO₄": {"valence": 0.0, "conduction": 1.51}, "amorphous Al₂O₃": {"valence": 0.15, "conduction": 4.52}}}, "lowest held charges as the Fermi level rises through the gap of amorphous InGaZnO₄": {"HSE06": ["0", "−1"], "HISS": ["0", "−1"], "TASK": ["0", "−1"], "r²SCAN": ["0", "−1"]}, "charge_transition_levels": [{"charges": "0/−1", "eV": {"HSE06": 0.98, "HISS": 1.52, "TASK": 0.09, "r²SCAN": 0.43}, "against amorphous InGaZnO₄": {"in the gap": ["HSE06", "HISS", "TASK", "r²SCAN"]}, "in_HSE06": {"both_charges_can_be_the_lowest": true, "mass_weighted_distortion_angstrom_root_u": 4.0, "from the edges of amorphous InGaZnO₄, eV": {"over_valence": 0.98, "under_conduction": 1.64}, "from the edges of amorphous Al₂O₃, eV": {"over_valence": 0.8, "under_conduction": 4.64}, "at the fixed atoms of charge 0": {"vertical_level_eV": 2.29, "relaxation_energy_eV": 1.31}, "at the fixed atoms of charge −1": {"vertical_level_eV": 0.28}, "eV in a cell of twice the area": 0.99}}], "charge_states": [{"charge": "0", "formation_energy_eV": {"HSE06": 6.24, "HISS": 6.47, "r²SCAN": 5.94}, "in_HSE06": {"net_spin_moment_mu_B": 1, "atoms": [{"atom": "Zn271", "bonds_angstrom": {"O269": 1.843, "O252": 1.916, "O69": 1.952, "O97": 1.998}, "bond_angles_degrees": [87.0, 93.1, 101.7, 117.7, 127.9, 133.0], "iao_charge": 1.55}, {"atom": "O69", "bonds_angstrom": {"Zn271": 1.952, "In26": 2.24, "In27": 2.277}, "bond_angles_degrees": [96.1, 111.8, 113.1], "iao_charge": -0.57, "iao_charge_in_the_clean_stack": -0.86}], "new_bonds_angstrom": {"O69–Zn271": 1.95, "O97–Zn271": 2.0, "O252–Zn271": 1.92, "O269–Zn271": 1.84}, "largest_move_of_a_host_atom_angstrom": {"within 5 Å": 0.33, "beyond": 0.13}, "hirshfeld_spins": {"O69": 0.81}, "hyperfine_couplings_MHz": [{"atom": "O69", "isotope": "O-17", "isotropic": -44.4, "principal_values": [-302.4, 83.5, 85.9]}, {"atom": "O198", "isotope": "O-17", "isotropic": -20.0, "principal_values": [-48.4, -5.8, -5.8]}, {"atom": "Zn271", "isotope": "Zn-67", "isotropic": -22.4, "principal_values": [-26.0, -22.5, -18.6]}, {"atom": "O252", "isotope": "O-17", "isotropic": -3.7, "principal_values": [-15.9, 2.2, 2.5]}], "localised_orbitals": [{"eV": 1.86, "spin": "down", "filling": 0.0, "share_on_the_near_atoms": 0.84, "largest_shares": {"O69": 0.73}}], "included_correction_for_periodic_images_eV": -0.01, "near_atoms_angstrom": {"Zn271": [0.0, 0.0, 0.0], "O269": [0.18, 0.05, -1.83], "O252": [0.64, -1.34, 1.21], "O69": [1.02, 1.29, 1.05], "O97": [-1.95, -0.44, -0.09], "O222": [-1.38, 2.01, -1.22], "Al165": [-2.27, 0.21, -1.9], "Al162": [-0.15, 1.81, -2.53], "In27": [2.52, -0.21, 1.89], "Zn51": [-0.21, -1.07, 3.0], "Al144": [1.14, -0.96, -2.86], "Ga9": [-2.82, -0.16, 1.62], "Al187": [-2.46, -2.22, -0.41], "O235": [2.51, -1.49, -1.78], "Al155": [0.31, -3.19, 1.24], "In26": [-0.23, 2.27, 2.63], "O93": [-2.14, 1.39, 2.46]}}, "change of HSE06's formation energy in a cell of twice the area, eV": 0.0}, {"charge": "−1", "formation_energy_eV": {"HSE06": 7.22, "HISS": 7.99, "r²SCAN": 6.37}, "in_HSE06": {"net_spin_moment_mu_B": 0, "atoms": [{"atom": "Zn271", "bonds_angstrom": {"O269": 1.876, "O69": 1.893, "O252": 1.945, "O97": 2.05}, "bond_angles_degrees": [87.2, 92.4, 95.7, 122.5, 123.0, 137.0], "iao_charge": 1.54}], "new_bonds_angstrom": {"O69–Zn271": 1.89, "O97–Zn271": 2.05, "O252–Zn271": 1.95, "O269–Zn271": 1.88}, "largest_move_of_a_host_atom_angstrom": {"within 5 Å": 0.32, "beyond": 0.11}, "included_correction_for_periodic_images_eV": 0.09, "near_atoms_angstrom": {"Zn271": [0.02, 0.09, 0.04], "O269": [0.07, 0.02, -1.84], "O252": [0.54, -1.4, 1.17], "O69": [1.06, 1.32, 1.03], "O97": [-1.96, -0.43, -0.09], "O222": [-1.41, 2.02, -1.25], "Al165": [-2.22, 0.22, -1.9], "In27": [2.42, -0.09, 1.83], "Al162": [-0.17, 1.82, -2.54], "Zn51": [-0.2, -1.09, 2.96], "Al144": [1.08, -0.96, -2.84], "Ga9": [-2.83, -0.17, 1.61], "In26": [-0.17, 2.15, 2.51], "Al187": [-2.44, -2.2, -0.42], "O235": [2.47, -1.47, -1.77], "Al155": [0.29, -3.21, 1.22], "O93": [-2.15, 1.38, 2.42]}}, "change of HSE06's formation energy in a cell of twice the area, eV": 0.01}], "to_add_to_HSE06's_formation_energies_eV": {"with Al from amorphous Al₂O₃ that is in equilibrium with the element O": -7.49}, "HSE06's levels beyond that range, without the electronic search, eV": {"+1/0": -0.36}, "charges_tried_and_not_held": {"r²SCAN": {"+1": "a hole lay in the stack's own filled states, wholly or in part"}}, "agreement_of_the_functionals": {"formation_energies_of_one_sign": "2 of 2"}, "run_times": ["r²SCAN relaxation in our DFT code, 14 runs (270 atoms): 71 to 1,044 s each on 16 vCPUs (AMD EPYC, Intel Xeon, Intel Xeon 6975P-C).", "search of the defect's forms with the learned potential PET-MAD, 2 runs (270 atoms): 189 to 292 s each on 16 vCPUs (AMD EPYC).", "r²SCAN single point with a search for lower states in our DFT code, 3 runs (270 atoms): 135 to 477 s each on 16 vCPUs (AMD EPYC, Intel Xeon 6975P-C).", "r²SCAN rough single points on the proposed forms in our DFT code, 3 runs (270 atoms): 196 to 330 s each on 16 vCPUs (AMD EPYC 9755, Intel Xeon).", "relaxations with a learned potential, and not DFT, 4 runs (270 atoms): 9 to 11 s each on one shared H100.", "HSE06 relaxation in our DFT code (270 atoms): 19 s on one H200.", "HSE06 single point with a search for lower states in our DFT code (270 atoms): 35 s on one H200.", "HSE06 relaxation in our DFT code, 3 runs (270 atoms): 838 to 2,915 s each on 32 vCPUs (AMD EPYC, Intel Xeon).", "HSE06 relaxation in our DFT code (270 atoms): 555 s on 16 vCPUs (Intel Xeon 6975P-C).", "HSE06 relaxation in our DFT code, 3 runs (270 to 540 atoms): 42 to 105 s each on one H100.", "HSE06 single point with a search for lower states in our DFT code, 4 runs (270 atoms): 41 to 209 s each on one H100.", "HISS single point with a search for lower states in our DFT code, 3 runs (270 atoms): 56 to 68 s each on one H100.", "TASK single point with a search for lower states in our DFT code, 2 runs (270 atoms): 15 to 17 s each on one H100.", "TASK single point with a search for lower states in our DFT code (270 atoms): 129 s on 16 vCPUs (AMD EPYC).", "HSE06 relaxation in our DFT code (540 atoms): 555 s on 60 vCPUs (Intel Xeon)."]}